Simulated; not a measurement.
{"formula": "Y2NiRuAl", "space_group": "Imm2", "property": "plasma frequency and Fermi velocity", "method": {"name": "r²SCAN", "program": "The DFT code and BoltzTraP2 26.3.1", "known_error": "In our tests on 28 metals, its plasma frequencies missed the measured ones by 13% in the median and were mostly too high, most of all in the magnets Fe and FeSn, at 1.7 and 2.6 times the measured."}, "notes": ["BoltzTraP2 interpolated the bands from 2325 irreducible k-points. The sums over the Fermi surface are at 300 K, without spin–orbit coupling. The plasma frequency is Drude's, unscreened. All electrons are taken to have one mean free path λ, which isn't calculated. Correlations that make electrons heavier are left out."], "structure": {"cell": {"a": 4.064, "b": 8.462, "c": 5.64}, "sites": [["Y", "4d", 0, 0.2997, 0], ["Ni", "2a", 0, 0, 0.2506], ["Ru", "2a", 0, 0, 0.7257], ["Al", "2b", 0, 0.5, 0.4953]], "relaxed_in": "r²SCAN", "starting_structure": "a calculated one from the Open Quantum Materials Database"}, "values": {"plasma_frequency_eV": 3.29, "rms_fermi_velocity_1e5_m_per_s": 3.66, "resistivity_times_mean_free_path_1e-16_ohm_m2": 18.5, "lowest_plasma_frequency_eV": 2.34, "highest_plasma_frequency_eV": 4.46, "resistivity_times_mean_free_path_along_best_axis_1e-16_ohm_m2": 11.6, "resistivity_times_mean_free_path_along_worst_axis_1e-16_ohm_m2": 31.3}, "ground_state": {"method": "r²SCAN", "program": "dft", "energy_above_hull_meV_per_atom": 0, "magnetic_order": "none"}, "notes_on_the_results": {"notes": ["The plasma frequency is 4.46 eV along a, 2.68 along b and 2.34 along c, with a root mean square of 3.29. On their own k-mesh, these sums have 0.60 states per eV and atom at the Fermi level.", "The resistivity times λ is 11.6 × 10⁻¹⁶ Ω m² along a, 23.1 along b and 31.3 along c, with a harmonic mean of 18.5."]}, "run_times": {"this_property": ["r²SCAN single point with band energies, 5 runs (5 atoms, 576 k-points): from 20 s (bands at 136 k-points) to 36 s (bands at 320 k-points) on 4 vCPUs (AMD EPYC), summing to 2.2 min.", "r²SCAN single point with band energies, 2 runs (5 atoms, 576 k-points): 13 s (bands at 911 k-points) and 23 s (bands at 2,325 k-points) on 16 vCPUs (AMD EPYC).", "BoltzTraP2, band interpolation and Boltzmann transport, 4 runs (5 atoms, 5 bands): from 5 s (136 irreducible k-points) to 40 s (2,325 irreducible k-points) on 4 vCPUs (AMD EPYC), summing to 60 s.", "Together these used 22 vCPU-minutes."]}}